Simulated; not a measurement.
{"formula": "BaSrMg", "space_group": "Pnma", "property": "relaxed structure and formation energy", "method": {"name": "r²SCAN", "program": "dft", "known_error": "On alloys and other crystals with few anions or none in our tests, it missed measured formation enthalpies by 0.05 eV per atom and volumes by 1.5% on average. Its competing phases and elements may have used any of our builds. Put on one zero, their energies agreed within 0.13 meV per atom in nine of ten, but about one magnetic run in fifty ended in another state."}, "notes": ["A learned potential took the relaxation's first steps, and DFT finished it. No distortion of lower symmetry was looked for, except any that an order of spins or orbitals brings, so the crystal may be unstable against one.", "The hull is built from a list of measured and predicted phases of these elements, in the same method. Most of those were relaxed by a learned potential and then loosely by DFT, which in a few left the potential's cell as it was.", "The states at the Fermi level are averaged over about 0.1 eV.", "The formation energy is relative to bcc Ba, fcc Sr (ferromagnetic in r²SCAN, unlike the real metal; the moments lower that metal by about 8 meV per Sr atom) and hcp Mg."], "caution": "Some of these results are doubtful; see the notes after them.", "structure": {"cell": {"a": 8.661, "b": 4.266, "c": 15.188}, "sites": [["Ba", "4c", 0.1287, 0.25, 0.1068], ["Sr", "4c", 0.1191, 0.25, 0.3854], ["Mg", "4c", 0.1271, 0.25, 0.7541]], "relaxed_in": "r²SCAN", "before_relaxation": {"source": "a calculated one from the Alexandria database", "space_group": "Pnma", "cell": {"a": 8.578, "b": 4.245, "c": 15.107}, "sites": [["Ba", "4c", 0.1294, 0.25, 0.1057], ["Sr", "4c", 0.1203, 0.25, 0.3878], ["Mg", "4c", 0.126, 0.25, 0.7538]]}}, "values": {"formation_energy_eV_per_atom": -0.031, "energy_above_hull_meV_per_atom": 33, "cohesive_energy_eV_per_atom": 1.88, "band_gap_eV": 0.0, "states_at_fermi_level_per_eV_per_atom": 0.85, "unenhanced_sommerfeld_coefficient_mJ_per_K2_per_mol_of_atoms": 2.0, "density_g_per_cm3": 2.95, "volume_Å3_per_atom": 46.77, "magnetic_order": "ferromagnetic", "kind_of_order_is_decided_in_this_method": false, "net_moment_μB_per_formula_unit": 0.21, "dimensions_of_bonding": 3, "is_polar": false, "nearest_neighbours_Å": {"Sr–Mg": 3.65, "Ba–Mg": 3.73}, "neighbours": {"Ba": "4 Mg (2 at 3.73 and 2 at 3.75 Å), 5 Sr at 4.23 to 4.54 Å and 4 Ba (2 at 4.27 and 2 at 4.48 Å)", "Sr": "4 Mg (2 at 3.65 and 2 at 3.69 Å), 5 Ba at 4.23 to 4.54 Å and 4 Sr (2 at 4.27 and 2 at 4.57 Å)", "Mg": "4 Sr (2 at 3.65 and 2 at 3.69 Å) and 4 Ba (2 at 3.73 and 2 at 3.75 Å)"}, "lowest_mixture_of_other_formulas": [{"formula": "SrMg2", "space_group": "P6_3/mmc", "share_of_atoms": 0.5, "formation_energy_eV_per_atom": -0.111, "structure_is_from": "the Materials Project"}, {"formula": "Ba13Sr2", "space_group": "P-1", "share_of_atoms": 0.377, "formation_energy_eV_per_atom": -0.022, "structure_is_from": "Alexandria"}, {"formula": "BaSr17", "space_group": "C2/m", "share_of_atoms": 0.123, "formation_energy_eV_per_atom": -0.006, "structure_is_by_analogy": true}], "energy_above_that_mixture_meV_per_atom": 33}, "notes_on_the_results": {"notes": ["Another structure of this formula, one from Alexandria in space group I4mm, lies 3 meV per atom below the crystal, which counts as a tie, and has nearly the same volume.", "The magnetic order is undecided, since a rougher run with opposed spins, which are slight within the atomic spheres, ended near or below parallel spins and wasn't followed up. DFT often gives a metal weak moments that the real one lacks, so this one's may not be real."]}, "run_times": {"relaxation_and_ground_state": ["The learned potential PET-MAD, first guess at the structure, which DFT may not use (12 atoms): 11 s on 4 vCPUs (Intel Xeon).", "r²SCAN single point, 7 runs (12 atoms): from 27 s (56 k-points, light settings) to 6.6 min (56 k-points, spin-polarised, light settings) on 4 vCPUs, summing to 17 min.", "r²SCAN single point, 3 runs (spin-polarised, light settings): from 24 s (24 atoms, 32 k-points) to 45 s (12 atoms, 56 k-points) on 16 vCPUs, summing to 1.7 min.", "r²SCAN relaxation, 5 runs (12 atoms): from 12 s (180 k-points, 3 steps) to 90 s (180 k-points, spin-polarised, 4 steps) on 16 vCPUs, summing to 3.0 min.", "r²SCAN single point with band energies (12 atoms, 180 k-points, bands at 114 k-points, spin-polarised): 1.8 min on 16 vCPUs (Intel Xeon).", "Together these used 2.9 vCPU-hours."]}}